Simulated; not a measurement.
{"formula": "La4RuTe3", "space_group": "P2/c", "property": "Bader charges", "method": {"name": "r²SCAN+rVV10, with Bader's analysis of the density", "program": "our DFT code", "known_error": "In our tests on over 100 crystals, our DFT code's and VASP's mean charges of an element differed by 0.01 e in the median, and by about 0.3 e at most, in perchlorates, where our DFT code's match a calculation with all the electrons."}, "notes": ["A Bader charge is not an oxidation state: in a salt it's usually smaller, and in an alloy it also counts how the atoms share the space.", "Our own script averages the atoms' charges, and gives any maximum of the density on a bond between two like atoms of a non-metal or metalloid to those atoms.", "Electrons between the atoms, as in an electride, count as an atom's unless the density has a maximum there.", "The values leave out spin–orbit coupling."], "values": {"mean_charges_e": {"La": 1.47, "Ru": -1.98, "Te": -1.3}, "mean_basin_volumes_Å3": {"La": 24.4, "Ru": 34.4, "Te": 43.6}}, "structure": {"cell": {"a": 8.048, "b": 9.013, "c": 7.738, "beta": 110.48}, "sites": [["La", "4g", 0.2183, 0.1068, 0.4901], ["La", "4g", 0.2196, 0.3355, 0.9592], ["Ru", "2e", 0, 0.8644, 0.25], ["Te", "2e", 0, 0.3805, 0.25], ["Te", "2f", 0.5, 0.1236, 0.25], ["Te", "2f", 0.5, 0.6201, 0.25]], "relaxed_in": "r²SCAN+rVV10", "starting_structure": "a calculated one from the Alexandria database"}, "ground_state": {"method": "r²SCAN+rVV10", "program": "our DFT code", "energy_above_hull_meV_per_atom": 17, "magnetic_order": "none"}, "run_times": {"this_property": ["Our DFT code, r²SCAN+rVV10 single point with Bader charges (16 atoms, 180 k-points): 43 s on 16 vCPUs (Intel Xeon)."]}}